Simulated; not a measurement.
{"formula": "Al2S3", "space_group": "I4_1/amd", "property": "phonon spectrum", "method": {"name": "harmonic phonons by finite displacements in r²SCAN", "program": "The DFT code for the forces and phonopy 4.13 for the interpolation, with our own scripts for the force constants and sums", "known_error": "In our tests of r²SCAN on insulators without moments, the highest optical frequency at Γ, without any longitudinal shift, was typically 1.3% from the measured one (91 crystals) and the entropy at 298 K 1.2% (62), with nine in ten within about 6 and 4%, but one soft polar mode was 30% too low."}, "notes": ["The force constants are from frozen waves at 4 distinct wavevectors, on a superlattice that is at least 14 Å across.", "The LO–TO splitting is from Born charges and ε∞ found by perturbation theory with r²SCAN.", "The optical frequencies at Γ are without the shift of the longitudinal modes.", "The sums over the modes are given whether or not the crystal survives to each temperature, and leave out anharmonicity and thermal expansion.", "An instability between the calculated wavevectors could be missed, as could a weak one to a uniform strain.", "The Debye temperature is that of a Debye spectrum with the same mean frequency, and can lie far from the usual one, which rests on the sound waves.", "The dispersion's lines are in the reciprocal axes of the conventional cell, and run from Γ up to the wave that doubles the primitive cell. A point with * is interpolated, which is least sure for the lowest branches, and can make a real mode imaginary. At ζ = 0 the longitudinal modes have their shift for that direction. Only the lowest and the highest modes are listed, and … stands for the rest.", "Wavevectors q are in the reciprocal axes of the conventional cell.", "The remaining notes are on the crystal's structure and ground state.", "The gap in r²SCAN is typically 20 to 30% too narrow, by our tests."], "structure": {"origin_choice": 2, "cell": {"a": 7.049, "c": 29.966}, "sites": [["Al", "8c", 0, 0, 0], ["Al", "8e", 0, 0.25, 0.2047], ["Al", "16h", 0, 0.0204, 0.6683], ["S", "16h", 0, 0.0072, 0.7496], ["S", "16h", 0, 0.013, 0.078], ["S", "16h", 0, 0.0192, 0.4131]], "relaxed_in": "r²SCAN", "starting_structure": "a calculated one from the Materials Project"}, "values": {"has_imaginary_modes": false, "highest_frequency_cm-1": 508, "optical_frequencies_at_gamma_cm-1": [83, 83, 107, 107, 122, 122, 124, 127, 127, 132, 132, 140, 140, 147, 155, 161, 169, 170, 170, 181, 181, 181, 181, 182, 183, 183, 183, 183, 190, 195, 195, 195, 195, 197, 197, 197, 199, 204, 204, 204, 205, 208, 213, 237, 239, 242, 247, 252, 252, 254, 255, 255, 266, 268, 268, 272, 281, 282, 282, 284, 284, 290, 290, 293, 295, 295, 296, 304, 304, 309, 313, 315, 318, 318, 332, 337, 340, 341, 345, 345, 346, 346, 347, 347, 348, 351, 370, 370, 374, 381, 384, 384, 394, 397, 407, 410, 410, 411, 414, 414, 418, 418, 418, 418, 421, 425, 425, 438, 438, 446, 460, 464, 470, 470, 470, 475, 502], "highest_longitudinal_frequency_at_gamma_cm-1": 508, "frequencies_at_zone_boundary_cm-1": {"q = (0, 0, 1)": [51, 51, 53, 53, 72, 72, 114, 114, 123, 123, 129, 129, 130, 130, 140, 140, 152, 152, 168, 168, 175, 175, 177, 177, 181, 181, 183, 183, 186, 186, 188, 188, 192, 192, 192, 192, 195, 195, 201, 201, 204, 204, 220, 220, 221, 221, 224, 224, 238, 238, 238, 238, 255, 255, 265, 265, 273, 273, 275, 275, 280, 280, 284, 284, 290, 290, 293, 293, 298, 298, 307, 307, 312, 312, 321, 321, 324, 324, 340, 340, 343, 343, 346, 346, 346, 346, 349, 349, 375, 375, 379, 379, 386, 386, 389, 389, 393, 393, 411, 411, 411, 411, 414, 414, 422, 422, 423, 423, 424, 424, 442, 442, 463, 463, 468, 468, 472, 472, 505, 505], "q = (1/2, 0, 1/2)": [69, 75, 79, 82, 96, 106, 115, 118, 120, 121, 126, 130, 132, 133, 136, 151, 161, 163, 164, 167, 169, 170, 172, 177, 177, 182, 183, 185, 194, 197, 204, 207, 208, 215, 216, 217, 218, 218, 220, 223, 224, 226, 226, 232, 232, 235, 238, 241, 241, 244, 244, 247, 251, 252, 256, 257, 261, 262, 264, 266, 271, 271, 274, 274, 280, 283, 292, 295, 300, 300, 302, 303, 304, 307, 316, 319, 320, 321, 324, 331, 338, 340, 342, 342, 346, 347, 348, 348, 354, 360, 361, 365, 372, 376, 381, 387, 387, 389, 394, 404, 414, 418, 418, 420, 424, 426, 427, 429, 433, 436, 443, 446, 447, 448, 458, 469, 484, 485, 495, 498], "q = (1/2, 1/2, 0)": [104, 104, 104, 104, 124, 124, 127, 127, 134, 134, 136, 136, 140, 140, 146, 146, 166, 166, 170, 170, 179, 179, 186, 186, 188, 188, 196, 196, 201, 201, 206, 206, 213, 213, 216, 216, 218, 218, 219, 219, 225, 225, 229, 229, 230, 230, 238, 238, 246, 246, 249, 249, 252, 252, 257, 257, 265, 265, 266, 266, 273, 273, 279, 279, 285, 285, 292, 292, 300, 300, 301, 301, 303, 303, 305, 305, 313, 313, 317, 317, 335, 335, 336, 336, 351, 351, 354, 354, 367, 367, 376, 376, 376, 376, 381, 381, 389, 389, 393, 393, 403, 403, 405, 405, 416, 416, 418, 418, 426, 426, 444, 444, 449, 449, 455, 455, 455, 455, 500, 500]}, "dispersion_cm-1": {"(ζ, 0, 0)": {"ζ = 0": [0, 0, 0, 83, 84, 107, 107, 122, 122, 124, 127, 127, 132, 133, 140, 141, 147, 155, 161, "…", 470, 470, 475, 493, 502], "ζ = 1/2*": [68, 76, 78, 85, 90, 110, 116, 117, 120, 122, 127, 128, 130, 134, 136, "…", 471, 485, 485, 495, 498], "ζ = 1": [51, 51, 53, 53, 72, 72, 114, 114, 123, 123, 129, 129, 130, 130, 140, 140, 152, 152, 168, 168, 175, 175, 177, 177, 181, 181, 183, 183, 186, 186, "…", 442, 442, 463, 463, 468, 468, 472, 472, 505, 505]}, "(ζ, ζ, 0)": {"ζ = 0": [0, 0, 0, 83, 84, 107, 107, 122, 122, 124, 127, 127, 132, 133, 140, 141, 147, 155, 161, "…", 470, 470, 475, 493, 502], "ζ = 1/4*": [74, 74, 86, 89, 98, 113, 120, 123, 125, 129, 130, 134, 136, 137, 142, "…", 464, 469, 469, 493, 498], "ζ = 1/2": [104, 104, 104, 104, 124, 124, 127, 127, 134, 134, 136, 136, 140, 140, 146, 146, 166, 166, 170, 170, 179, 179, 186, 186, 188, 188, 196, 196, 201, 201, "…", 444, 444, 449, 449, 455, 455, 455, 455, 500, 500]}, "(0, 0, ζ)": {"ζ = 0": [0, 0, 0, 83, 83, 107, 107, 122, 122, 124, 127, 127, 132, 132, 140, 140, 147, 155, 161, 169, 170, 170, 181, "…", 470, 470, 470, 475, 502, 508], "ζ = 1/2*": [27, 27, 36, 73, 73, 104, 111, 111, 122, 123, 128, 128, 132, 132, 140, 140, 149, 154, 169, 169, 171, 173, "…", 467, 469, 469, 475, 503, 507], "ζ = 1": [51, 51, 53, 53, 72, 72, 114, 114, 123, 123, 129, 129, 130, 130, 140, 140, 152, 152, 168, 168, 175, 175, 177, 177, 181, 181, 183, 183, 186, 186, "…", 442, 442, 463, 463, 468, 468, 472, 472, 505, 505]}}, "density_of_states": {"bin_width_cm-1": 40, "percent_of_modes": [0, 1, 4, 9, 11, 14, 12, 12, 10, 8, 10, 6, 2]}, "mean_frequency_cm-1": 279, "mean_frequency_by_element_cm-1": {"Al": 291, "S": 271}, "debye_temperature_of_the_mean_frequency_K": 535, "widest_gap_cm-1": 0, "zero_point_energy_meV_per_atom": 51.9, "vibrational_free_energy_meV_per_atom": {"50 K": 52, "100 K": 50, "200 K": 41, "298 K": 23, "600 K": -73, "1000 K": -257}, "vibrational_entropy_J_per_K_mol_atoms": {"50 K": 0.9, "100 K": 4.6, "200 K": 13.9, "298 K": 21.8, "600 K": 37.7, "1000 K": 50.2}, "isochoric_heat_capacity_J_per_K_mol_atoms": {"50 K": 2.4, "100 K": 9.0, "200 K": 17.8, "298 K": 21.2, "600 K": 23.9, "1000 K": 24.6}, "isochoric_specific_heat_at_298_K_J_per_g_K": 0.706, "mean_on_site_force_constant_N_per_m": {"Al": 158, "S": 157}, "rms_displacement_along_one_axis_at_298_K_Å": {"Al": 0.087, "S": 0.08}, "rms_displacement_along_one_axis_at_0_K_Å": {"Al": 0.052, "S": 0.048}, "rms_displacement_by_axis_at_298_K_Å": {"Al": {"c": 0.085, "perpendicular to c": 0.088}, "S": {"c": 0.079, "perpendicular to c": 0.081}}}, "measured": ["Measured on Al2S3 (P61): heat capacity 105.1 J/(mol K) (single crystal, 298 K).", "Measured on Al2S3 (P61): heat capacity 105.06 J/(mol K) (298 K).", "Measured on Al2S3 (P61): standard entropy 116.9 J/(mol K) (single crystal, 298 K).", "Measured on Al2S3 (P61): standard entropy 116.85 J/(mol K) (298 K)."], "ground_state": {"method": "r²SCAN", "program": "dft", "energy_above_hull_meV_per_atom": 0, "magnetic_order": "none"}, "notes_on_the_results": {"notes": ["The zone's boundary is listed only where a wave doubles the cell. The softest mode there has 63% of its kinetic energy on S and 37% on Al, and moves the atoms mostly perpendicular to c.", "The spectrum has no gap wider than 6 cm⁻¹."]}, "run_times": {"this_property": ["r²SCAN single point, 87 runs: from 19 s (40 atoms, 72 k-points) to 2.1 min (80 atoms, 36 k-points) on 16 vCPUs (AMD EPYC), summing to 1.7 h.", "r²SCAN DFPT permittivity and Born charges with their ground state (40 atoms, 25 k-points, further k-points of its own for the field's response): 43 s on 16 vCPUs (AMD EPYC).", "phonopy, phonon spectrum and thermal properties from given force constants (40 atoms): 27 s on 4 vCPUs (Intel Xeon).", "phonopy, phonon density of states from given force constants (40 atoms): 5 s on 4 vCPUs (Intel Xeon).", "phonopy, phonon dispersion from given force constants (40 atoms): 3 s on 4 vCPUs (Intel Xeon).", "Together these used 28 vCPU-hours."]}}